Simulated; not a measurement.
{"series": "Exchange of X in BiX3 with NH3, in the gas", "what_changes": "the ligand X", "about": "These values are gathered from the members' own records, and the series may have further members that aren't given here. A pair of members is compared in the methods that have both. The methods disagree on it if two put it in opposite orders, each by more than any stated margin, and it's otherwise too close to tell if one is within that margin. Signs are counted likewise. A percentage is null where the mean size is within the margin. Agreement between methods doesn't show that they're right.", "quantities": [{"quantity": "the reaction's enthalpy at 298 K, in kJ/mol", "methods_and_checks": ["Single points, in Gaussian bases, on PBE0-D3(BJ) structures, with shared vibrational and spin–orbit terms. CCSD(T) is in a triple-zeta basis, with MP2's correction to quadruple zeta. A member may never have been made. The check that follows covers only the members that are marked as within it. On 30 measured exchange enthalpies (nearly all the mean, per ligand, of replacing all of a centre's halides, methyls or hydrides with HF or water), ωB97M-V is off by a mean of 5 kJ/mol (11%), and passes the marks that were set beforehand."], "members": [{"member": "BiH3 (X = H)", "ωB97M-V": 47.1, "PBE0-D3(BJ)": 49.3, "r²SCAN-D4": 40.8, "ωB97M(2)": 44.1, "CCSD(T)": 43.6}, {"member": "BiMe3 (X = Me)", "ωB97M-V": -9.9, "PBE0-D3(BJ)": -7.7, "r²SCAN-D4": -14.3, "ωB97M(2)": -11.1, "CCSD(T)": -9.0}, {"member": "BiEt3 (X = Et)", "ωB97M-V": -8.9, "PBE0-D3(BJ)": -6.5, "r²SCAN-D4": -12.8, "ωB97M(2)": -9.2, "CCSD(T)": -6.4}, {"member": "BiPh3 (X = Ph)", "ωB97M-V": -1.2, "PBE0-D3(BJ)": 1.2, "r²SCAN-D4": -5.3, "ωB97M(2)": 3.4, "CCSD(T)": 4.5}, {"member": "BiF3 (X = F)", "ωB97M-V": 58.0, "PBE0-D3(BJ)": 53.8, "r²SCAN-D4": 63.6, "ωB97M(2)": 57.7, "CCSD(T)": 49.6}, {"member": "BiCl3 (X = Cl)", "ωB97M-V": 79.7, "PBE0-D3(BJ)": 82.8, "r²SCAN-D4": 82.4, "ωB97M(2)": 77.2, "CCSD(T)": 75.8}, {"member": "BiBr3 (X = Br)", "ωB97M-V": 99.4, "PBE0-D3(BJ)": 105.8, "r²SCAN-D4": 103.0, "ωB97M(2)": 100.5, "CCSD(T)": 97.8}, {"member": "BiI3 (X = I)", "ωB97M-V": 115.3, "PBE0-D3(BJ)": 124.4, "r²SCAN-D4": 118.1, "ωB97M(2)": 118.5, "CCSD(T)": 116.4}, {"member": "Bi(NMe2)3 (X = NMe2, dimethylamido)", "ωB97M-V": 3.6, "PBE0-D3(BJ)": 4.3, "r²SCAN-D4": 3.4, "ωB97M(2)": 5.6, "CCSD(T)": 5.8}, {"member": "Bi(NEtMe)3 (X = NEtMe, ethylmethylamido)", "ωB97M-V": 4.9, "PBE0-D3(BJ)": 4.9, "r²SCAN-D4": 3.5, "ωB97M(2)": 6.9, "CCSD(T)": 8.2}, {"member": "Bi(NEt2)3 (X = NEt2, diethylamido)", "ωB97M-V": 4.2, "PBE0-D3(BJ)": 3.2, "r²SCAN-D4": 1.8, "ωB97M(2)": 6.7}, {"member": "Bi(OMe)3 (X = OMe, methoxo)", "ωB97M-V": 34.1, "PBE0-D3(BJ)": 31.1, "r²SCAN-D4": 35.7, "ωB97M(2)": 35.5, "CCSD(T)": 33.4}, {"member": "Bi(OEt)3 (X = OEt, ethoxo)", "ωB97M-V": 35.8, "PBE0-D3(BJ)": 32.5, "r²SCAN-D4": 37.6, "ωB97M(2)": 38.4, "CCSD(T)": 36.9}, {"member": "Bi(OiPr)3 (X = OiPr, isopropoxo)", "ωB97M-V": 39.8, "PBE0-D3(BJ)": 35.0, "r²SCAN-D4": 39.0, "ωB97M(2)": 41.5, "CCSD(T)": 40.3}, {"member": "Bi(OtBu)3 (X = OtBu, tert-butoxo)", "ωB97M-V": 36.3, "PBE0-D3(BJ)": 32.4, "r²SCAN-D4": 37.0, "ωB97M(2)": 39.3}], "agreement": {"margin": 4.0, "all methods": {"on_each_member's_sign": {"agree": 11, "disagree": 1, "too_close_to_tell": 3}, "on_each_pair's_order": {"agree": 89, "disagree": 0, "too_close_to_tell": 16}}, "PBE0-D3(BJ) against ωB97M-V": {"on_each_member's_sign": {"agree": 12, "disagree": 0, "too_close_to_tell": 3}, "on_each_pair's_order": {"agree": 92, "disagree": 0, "too_close_to_tell": 13}, "mean_difference": 0.553, "mean_absolute_difference_as_percent_of_the_mean_size": 8.4, "mean_absolute_difference_in_changes_between_members_as_percent_of_their_mean_size": 10.4}, "r²SCAN-D4 against ωB97M-V": {"on_each_member's_sign": {"agree": 11, "disagree": 0, "too_close_to_tell": 4}, "on_each_pair's_order": {"agree": 92, "disagree": 0, "too_close_to_tell": 13}, "mean_difference": -0.313, "mean_absolute_difference_as_percent_of_the_mean_size": 7.3, "mean_absolute_difference_in_changes_between_members_as_percent_of_their_mean_size": 9.0}, "ωB97M(2) against ωB97M-V": {"on_each_member's_sign": {"agree": 13, "disagree": 0, "too_close_to_tell": 2}, "on_each_pair's_order": {"agree": 92, "disagree": 0, "too_close_to_tell": 13}, "mean_difference": 1.12, "mean_absolute_difference_as_percent_of_the_mean_size": 5.4, "mean_absolute_difference_in_changes_between_members_as_percent_of_their_mean_size": 5.6}, "CCSD(T) against ωB97M-V": {"on_each_member's_sign": {"agree": 11, "disagree": 0, "too_close_to_tell": 2}, "on_each_pair's_order": {"agree": 71, "disagree": 0, "too_close_to_tell": 7}, "mean_difference": -0.0615, "mean_absolute_difference_as_percent_of_the_mean_size": 6.6, "mean_absolute_difference_in_changes_between_members_as_percent_of_their_mean_size": 8.6}}}, {"quantity": "the saddle point's enthalpy over the separate reactants at 298 K, in kJ/mol", "methods_and_checks": ["Single points, in Gaussian bases, on PBE0-D3(BJ) structures, with shared vibrational and spin–orbit terms. CCSD(T) is in a triple-zeta basis, with MP2's correction to quadruple zeta. A member may never have been made. The check that follows covers only the members that are marked as within it. A check on 9 measured activation energies (of β-hydride elimination from alkyls of B, Al and Ga, and of the decay of SiH4, Si2H6 and GeH4) missed its marks, as only 5 gave a saddle in PBE0. With ωB97M-V added for such saddles, 9 of the same cases give one, and ωB97M-V is off by a mean of 10 kJ/mol (6.3%), and most on Si2H6, whose saddle lies under its products. Its changes between like molecules are 83% off, and too few are clear for a verdict. Any complex of the two reactants isn't calculated here. Where a Lewis acid meets a base such as NH3 or H2O, the barrier from their complex can be higher by 100 kJ/mol or more."], "members": [{"member": "BiH3 (X = H)", "ωB97M-V": 176.9, "PBE0-D3(BJ)": 160.8, "r²SCAN-D4": 154.8, "ωB97M(2)": 179.2, "CCSD(T)": 181.7}, {"member": "BiMe3 (X = Me)", "ωB97M-V": 178.1, "PBE0-D3(BJ)": 165.0, "r²SCAN-D4": 159.1, "ωB97M(2)": 182.6, "CCSD(T)": 184.1}, {"member": "BiEt3 (X = Et)", "ωB97M-V": 183.7, "PBE0-D3(BJ)": 170.4, "r²SCAN-D4": 164.2, "ωB97M(2)": 188.4, "CCSD(T)": 189.9}, {"member": "BiPh3 (X = Ph)", "ωB97M-V": 164.2, "PBE0-D3(BJ)": 148.9, "r²SCAN-D4": 142.2, "ωB97M(2)": 167.5, "CCSD(T)": 167.5}, {"member": "BiF3 (X = F)", "note": "In enthalpy the saddle lies below the separate products, so parting those takes more than this barrier.", "ωB97M-V": 10.3, "PBE0-D3(BJ)": -1.0, "r²SCAN-D4": 1.5, "ωB97M(2)": 13.5, "CCSD(T)": 9.4}, {"member": "Bi(NMe2)3 (X = NMe2, dimethylamido)", "ωB97M-V": 57.3, "PBE0-D3(BJ)": 44.5, "r²SCAN-D4": 39.6, "ωB97M(2)": 58.6, "CCSD(T)": 57.1}, {"member": "Bi(NEtMe)3 (X = NEtMe, ethylmethylamido)", "ωB97M-V": 59.7, "PBE0-D3(BJ)": 46.5, "r²SCAN-D4": 41.8, "ωB97M(2)": 61.4, "CCSD(T)": 60.4}, {"member": "Bi(NEt2)3 (X = NEt2, diethylamido)", "ωB97M-V": 57.9, "PBE0-D3(BJ)": 45.0, "r²SCAN-D4": 39.5, "ωB97M(2)": 59.3}, {"member": "Bi(OMe)3 (X = OMe, methoxo)", "ωB97M-V": 36.7, "PBE0-D3(BJ)": 24.0, "r²SCAN-D4": 20.9, "ωB97M(2)": 39.4, "CCSD(T)": 38.8}, {"member": "Bi(OEt)3 (X = OEt, ethoxo)", "note": "In enthalpy the saddle lies below the separate products, so parting those takes more than this barrier.", "ωB97M-V": 34.7, "PBE0-D3(BJ)": 22.6, "r²SCAN-D4": 20.0, "ωB97M(2)": 37.9, "CCSD(T)": 36.8}, {"member": "Bi(OiPr)3 (X = OiPr, isopropoxo)", "ωB97M-V": 47.9, "PBE0-D3(BJ)": 34.0, "r²SCAN-D4": 32.2, "ωB97M(2)": 50.3, "CCSD(T)": 49.0}, {"member": "Bi(OtBu)3 (X = OtBu, tert-butoxo)", "ωB97M-V": 63.6, "PBE0-D3(BJ)": 53.5, "r²SCAN-D4": 51.0, "ωB97M(2)": 67.8}], "agreement": {"margin": 4.0, "all methods": {"on_each_member's_sign": {"agree": 11, "disagree": 0, "too_close_to_tell": 1}, "on_each_pair's_order": {"agree": 60, "disagree": 0, "too_close_to_tell": 6}}, "PBE0-D3(BJ) against ωB97M-V": {"on_each_member's_sign": {"agree": 11, "disagree": 0, "too_close_to_tell": 1}, "on_each_pair's_order": {"agree": 60, "disagree": 0, "too_close_to_tell": 6}, "mean_difference": -13.1, "mean_absolute_difference_as_percent_of_the_mean_size": 14.6, "mean_absolute_difference_in_changes_between_members_as_percent_of_their_mean_size": 2.5}, "r²SCAN-D4 against ωB97M-V": {"on_each_member's_sign": {"agree": 11, "disagree": 0, "too_close_to_tell": 1}, "on_each_pair's_order": {"agree": 60, "disagree": 0, "too_close_to_tell": 6}, "mean_difference": -17.0, "mean_absolute_difference_as_percent_of_the_mean_size": 19.1, "mean_absolute_difference_in_changes_between_members_as_percent_of_their_mean_size": 6.0}, "ωB97M(2) against ωB97M-V": {"on_each_member's_sign": {"agree": 12, "disagree": 0}, "on_each_pair's_order": {"agree": 60, "disagree": 0, "too_close_to_tell": 6}, "mean_difference": 2.91, "mean_absolute_difference_as_percent_of_the_mean_size": 3.3, "mean_absolute_difference_in_changes_between_members_as_percent_of_their_mean_size": 1.9}, "CCSD(T) against ωB97M-V": {"on_each_member's_sign": {"agree": 10, "disagree": 0}, "on_each_pair's_order": {"agree": 42, "disagree": 0, "too_close_to_tell": 3}, "mean_difference": 2.52, "mean_absolute_difference_as_percent_of_the_mean_size": 2.9, "mean_absolute_difference_in_changes_between_members_as_percent_of_their_mean_size": 3.7}}}]}